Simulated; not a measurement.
{"formula": "Ca2V2O7", "space_group": "C2/m", "property": "point defect", "of": {"defect": "Dy on Ca's site"}, "method": {"name": "r²SCAN supercell at one k-point, searched from several starting structures in PBEsol, corrected for its size, and set against HSE06's band edges, with the 4f electrons of Dy held in the core, as many as Dy³⁺ has", "program": "VASP 6.6.1, with our DFT code for the band edges and the permittivity, and pydefect 0.10.1 for the correction", "known_error": "This sort of defect wasn't checked systematically, but donors' levels deeper than 0.1 eV were 0.4 eV from measured ones on average, and anion vacancies' 0.6 eV; any level at which the 4f shell of Dy gains or loses an electron is missing, and so is any charge that needs one; formation energies were 0.5 eV off for Schottky and Frenkel pairs, nearly all in halides, and a like calculation of neutral oxygen vacancies was 0.8 eV off."}, "notes": ["Charges from +1 to −1 were calculated, in a supercell of 66 atoms whose images lie 9.9 Å apart. There, at one mean-value k-point, away from Γ, VASP relaxed ten defect structures with PBEsol, and then, with r²SCAN, the best at each charge that the defect held. A relaxation stops, often at its first step in the second functional, once it is predicted to gain under 4 meV more in the first or 8 meV in the second, and that gain is counted. One that runs out of steps may have up to 50 meV left. The size correction (after Kumagai and Oba) uses a static permittivity of 8.1 to 10.2 by axis.", "Only the nearest neighbours are listed, so longer bonds may be left out. In such a compound of V, HSE06's gap may be too wide as well as too narrow, and the levels' depths err with it. The edges' error also passes into the formation energies of charged states, and of those with a shallow or localised carrier.", "The remaining notes are on the crystal's structure and ground state.", "In our tests on thirteen oxides of pentavalent V, the gap in r²SCAN was from 13% narrower than the measured one to 30% wider, and more often wider."], "caution": "Some of these results are doubtful; see the notes after them.", "values": {"host_band_gap_eV": 4.78, "stable_charges": [1, 0], "further_charges_may_be_stable": true, "transition_levels": [{"charges": "+1/0", "above_valence_band_eV": 3.72, "below_conduction_band_eV": 1.05, "kind": "electron localised at the defect"}], "formation_energy_with_fermi_level_at_valence_band_top_eV": {"+1": -3.06, "0": 0.67}, "formation_energy_with_fermi_level_in_mid_gap_eV": -0.67, "growth_for_these_energies": {"favours_the_defect": "most", "chemical_potentials_from_elements_at_0_K_eV": {"Dy": -5.71, "Ca": -3.88}, "in_equilibrium_with": ["solid CaVO₃ from the Materials Project", "solid DyVO₄ from the Materials Project"]}, "unpaired_electrons_outside_4f_shells": {"+1": 0, "0": 1}, "capture_of_a_carrier": {"charge_before": 0, "captures": "hole", "zero_phonon_line_eV": 3.72, "relaxation_energy_eV": 0.84, "mean_phonon_energy_meV": 93, "huang_rhys_factor": 9.1, "classical_barrier_to_nonradiative_capture_eV": 2.48, "emission_peak_if_radiative_eV": 2.88, "emission_width_at_300_K_eV": 0.68}}, "structure": {"cell": {"a": 7.221, "b": 9.262, "c": 4.951, "beta": 102.31}, "sites": [["Ca", "4g", 0, 0.3054, 0], ["V", "4i", 0.225, 0, 0.4105], ["O", "2c", 0, 0, 0.5], ["O", "4i", 0.3864, 0, 0.7123], ["O", "8j", 0.2408, 0.1503, 0.2227]], "relaxed_in": "r²SCAN", "starting_structure": "a calculated one from the Alexandria database"}, "ground_state": {"method": "r²SCAN", "program": "our DFT code", "energy_above_hull_meV_per_atom": 0, "magnetic_order": "none"}, "notes_on_the_results": {"notes": ["Aligned by the mean electrostatic potential, HSE06's valence-band top lies 0.68 eV below r²SCAN's, and its conduction-band bottom 0.53 eV above r²SCAN's, whose gap is 3.57 eV with the supercell's settings. Unless it is said below, a deep level stays put while those edges move, so its depth changes by that edge's shift.", "At the level (+1/0) the electron is localised on a single V (one with 4 O neighbours). Its energy is taken from the orbital that it fills, in the distorted cell with that orbital empty, since r²SCAN would spread it out, and moves with the conduction-band bottom from r²SCAN to HSE06. It isn't known whether the defect can turn negative, since no starting structure put a second electron into the first one's distortion.", "At a charge of +1, it has 6 O at 2.26 to 2.30 Å, where Ca had 6 O at 2.34 to 2.40 Å. At a charge of 0 the defect has the localised electron. 73% of its orbital is on one V, with 7% on another V nearby. The first V's 4 bonds to O, of 1.69 to 1.77 Å, lengthen by between 0.03 and 0.08 Å.", "At a charge of 0 the defect can capture a hole from the valence-band top, which frees 3.72 eV. The atoms then move, by 1.5 amu^½ Å in mass-weighted distance, and give 0.84 eV to phonons, so the emission peaks at 2.88 eV. Of that relaxation, 0.29 eV is the correction for the cell's size, mostly for the ions' polarisation beyond it. The motion and its forces are only those within the cell. By the forces that set off that motion, the phonons' mean energy is 93 meV, and so the Huang–Rhys factor is 9.1. That makes the band 0.66 eV wide at half its height in the cold, and 0.68 eV at 300 K. The two states' parabolas cross 2.5 eV up, which is the classical barrier to capture without light. Any error in HSE06's gap passes into these energies. Stiff modes rule the phonons' mean energy, so the Huang–Rhys factor is a lower bound. This isn't the light of a transition within Dy's own d or f shells, which wasn't calculated. The hole is taken from its band's edge, though by this method it first traps itself in this crystal, by 0.69 eV, which would lower the zero-phonon line by as much. In our tests in GaN, this method's emission peaks were 0.15 to 0.9 eV too low.", "The 4f electrons of Dy are held in the core, so any band edge, level or trapping that they would bring is left out. At a charge of −1 the extra electrons spread widely from each of the search's usual starting structures that settled in PBEsol, whose conduction band lies too low. So four distorted starting structures were relaxed again at a k-point where that band lies 0.09 eV higher. None gave a settled structure with those electrons localised in the gap. A DX centre isn't ruled out.", "By this method an electron also traps itself in the perfect crystal, by 0.57 eV, so no more than the rest of its depth binds it to the defect.", "O₂ is taken as no richer than at 1000 K and 1 bar, and all else is at 0 K. With the Fermi level less than 3.06 eV above the valence-band top its energy is below zero, so it would form until it had pushed the Fermi level back."]}, "run_times": {"this_property": ["Our DFT code, r²SCAN single point (11 atoms, 60 k-points): 8 s on 4 vCPUs (AMD EPYC).", "Our DFT code, HSE06 single point with band energies (11 atoms, 36 k-points, bands at 4 k-points): 43 s on 16 vCPUs (AMD EPYC).", "Our DFT code, r²SCAN single point with band energies (11 atoms, 135 k-points, bands at 4 k-points): 10 s on 4 vCPUs (AMD EPYC).", "Our DFT code, r²SCAN DFPT Γ-point phonons, permittivity and Born charges with their ground state (11 atoms, 60 k-points, further k-points of its own for the field's response): 19 s on 16 vCPUs (AMD EPYC).", "pydefect, finite-size charge corrections, 16 runs: 2 to 4 s each on 4 vCPUs (Intel Xeon), summing to 39 s.", "Its runs, timed or not, include those on the perfect crystal, and any on an element, but not those behind its hull of competing phases."]}}